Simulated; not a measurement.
{"property": "capture of carriers at a defect's level", "host": "β-Si₃N₄", "formula": "Si3N4", "space_group": "P6_3/m", "defect": "S on a site of N", "symbol": "S_N", "level": "(+1/0)", "lies_on": "site 1 of N's 2 kinds (3 Si at a mean 1.73 Å in the crystal)", "series": ["Capture at the levels of S_N in β-Si₃N₄", "Capture at the (+1/0) level of S_N in β-Si₃N₄, alone and with a neighbouring defect", "Capture at the (+1/0) level of defects on a site of N in β-Si₃N₄", "Capture at the (+1/0) level of S on an anion's site, in several hosts"], "method": "Every value is calculated by DFT, and not measured, in our plane-wave PAW DFT code. Each is under its method's name: the screened hybrid HSE06; DD-r²SCAN, which is r²SCAN with a share of 1/ε∞ = 0.248 of unscreened exact exchange; the middle-range hybrid HISS; or plain r²SCAN, whose gap is too narrow. The cell has 168 sites, on r²SCAN's lattice, with one mean-value k-point and smooth cutoffs centred on 480 eV (HSE06 and HISS) and 510 eV (DD-r²SCAN and r²SCAN). Each charge's start came from a search of many sites, shapes and spins in r²SCAN and HSE06. HSE06 relaxed those starts. To find two states that a downhill path joins, one charge's structure is then given the other charge and relaxed. Each method relaxed both states at those spins, and followed each along the line through the minima, with closed shells kept unpolarised. Lower electronic states were searched for at both minima's structures, and not at the other points. The points take a looser SCF tolerance than the default, which moved a test's energy by under 0.2 meV. Where the carrier leaves its orbital on the defect, the difference of the two curves is extended as a straight line. Levels have Kumagai and Oba's correction (Phys. Rev. B 89, 195205), and count from that method's own band edges. The ions beyond the cell are added, as a second vibration that a point charge displaces, to the relaxation energies, Huang–Rhys factors, light, barriers and cross-sections. Cross-sections follow Alkauskas, Yan and Van de Walle (Phys. Rev. B 90, 075202), on each method's anharmonic curves. All take HSE06's electron–phonon coupling with the bands within 26 meV of the edge, uncorrected for the cell's charge, and a point charge's Sommerfeld factor at HSE06's harmonic mean mass. That analysis is by our own code. There is no spin–orbit coupling, dispersion term, vibrational entropy or narrowing of the gap by vibrations.", "lab_check": {"result": "This kind missed most of the marks that were set before it was compared with measurements. Only its levels passed. The figures are HSE06's, mostly for Si, Ge and GaN, and no gate oxide or silicon nitride was checked.", "levels": "Passed in HSE06 and DD-r²SCAN, and missed in the other two. 55 of 57 were found, and missed by 0.13 eV on average (10% of the gap), and by up to 0.67. DD-r²SCAN's missed by 0.13, HISS's by 0.18 and r²SCAN's by 0.28. Differences within a host missed by 0.14 eV, which is 90% of their mean size, though those over 0.2 eV had the right sign in 93% of pairs. The only three in oxides (Ga₂O₃ and ZnO) were all about 0.4 eV too shallow (34 to 71% of their depth). HSE06's gaps of GaN and AlN are 8% too narrow, and the other hybrids' 5 to 16% too wide. Oxides' gaps may be further off.", "relaxation_energies": "Missed. 20 were too large by 0.17 eV on average (53% of the measured mean), as an offset and not a factor, and the other hybrids' were larger still. In GaN about 0.07 eV of that comes from how the measured ones are defined. Changes within a host were good to 28%, and those over 0.1 eV had the right sign in 96% of pairs. Ten phonon energies were 37% too low, largely as they leave out the ions beyond the cell.", "light": "Missed. All 16 energies were too low, by 0.45 eV on average (17%; DD-r²SCAN's missed by 12% and HISS's by 11%) and by up to 1.3 in ZnO, though changes over 0.2 eV within a host all had the right sign. Ten widths in GaN were within 11% on average, but their order was unreliable.", "cross_sections": "Missed badly. 30 of 44 got a value. The 16 that release under three times their relaxation energy were off by a median factor of 10, and by up to 10⁵. The other 14 were off by a median factor of about 6,000, and by up to 10¹⁰ or more, nearly all too low, as were all 7 at attractive centres.", "barriers": "Missed. The cross-sections' own had a value for only 11, which missed by 0.02 eV on average, or as much as their size. Of the 16 classical barriers on the curves, 8 were under 0.1 eV, and the rest were 0.12 to 2.3 eV. So a high barrier or a small cross-section here doesn't show that the real capture is slow."}, "known_error": "A random sample, of 69 levels of 25 defects, was repeated in HSE06 in a cell about twice as large, at one k-point. In gaps over 2 eV the levels moved by 0.3% of the gap on average, the relaxation energies by 1.5% of their mean and the barriers by 5% of theirs. In narrower gaps those were 1.3%, 7% and 27%, the last mostly in a few cases. Cross-sections typically moved under twofold, but at worst by over 10⁵ (in Ge). By the later, fuller set of those repeats, about one in nine distances between the minima, and one in seven Huang–Rhys factors, moved by 10% or more. Searching 26 crossings in all coordinates changed their barriers by about 20% of their mean, and lowered 5 by over 0.1 eV. In a small cell, VASP's HSE06 repeated 172 sums of the two relaxation energies to 0.3% of their mean in the wider gaps, and to 0.5% in the narrower. In one more it ended in another electronic state, and was 55% higher. A barrier that rests on an extended curve is rough. Searching 47 defects again, with three times the random moves, found a state that was over 0.1 eV lower at 5 of their 154 stable charges (3%), all in oxides.", "definitions": "Q is the mass-weighted distance along the straight line from the higher charge's minimum (x = 0) to the lower's (x = 1). A charge's relaxation energy is its energy at the other's structure above its own minimum. Its phonon energy is from the cell's curvature along Q about that minimum, and its Huang–Rhys factor counts the phonons in its relaxation. A barrier on the curves is the least classical energy at which the two states meet, with the carrier at its band's edge. Tunnelling or a crossing off the line can make a real activation energy far lower, and a repulsive centre's field adds to it. Marcus's is (released − λ)²/4λ, for the mean relaxation energy λ, where the two are within twofold. A capture is inverted if it releases more than the final charge's relaxation energy. Light's energies are vertical ones, between the level and that band's edge. They're given where they lie in the gap and both charges keep the carrier on the defect, and don't show that it glows. A width is at half height, for a Gaussian. It takes one vibration along the line for all those in the cell, and so is narrower than they would give wherever soft and stiff ones both take part. A cross-section is for direct capture by many phonons alone, into one final structure, and is the coefficient over √(3kT/m), with the density-of-states mass. It leaves out capture through excited or hydrogen-like states, other vibrations, Auger capture and light, so a real one can be far larger. The carrier is taken to be in its band, though many oxides trap holes by themselves. A host's atom between the sites, with an empty site beside it, has sometimes just swung aside by about 1 Å, with its bonds whole. A small v is a vacancy.", "notes_with_values_in_HSE06_unless_they_name_another_method": ["Some of these results are doubtful; see the notes after them."], "band_gap_eV": {"HSE06": 5.77, "DD-r²SCAN": 6.95, "HISS": 6.62, "r²SCAN": 4.99}, "level_above_valence_band_eV": {"HSE06": 4.17, "DD-r²SCAN": 4.71, "HISS": 4.78, "r²SCAN": 3.46}, "distance_between_the_minima_u½Å": {"HSE06": 4.84, "DD-r²SCAN": 4.71, "HISS": 4.65, "r²SCAN": 4.88}, "longest_move_of_an_atom_Å": {"HSE06": 0.84, "DD-r²SCAN": 0.82, "HISS": 0.81, "r²SCAN": 0.84}, "part_of_each_relaxation_energy_from_ions_beyond_the_cell_eV": 0.21, "states": [{"charge": 1, "net_spin_μB": 0, "structure_in_HSE06": "One S lies on a 3-fold site of N, with 3 Si at 2.10 Å.", "relaxation_energy_eV": {"HSE06": 2.71, "DD-r²SCAN": 2.8, "HISS": 2.87, "r²SCAN": 2.65}, "phonon_energy_meV": {"HSE06": 45, "DD-r²SCAN": 47, "HISS": 47, "r²SCAN": 46}, "Huang_Rhys_factor": {"HSE06": 57.0, "DD-r²SCAN": 57.0, "HISS": 58.0, "r²SCAN": 55.0}}, {"charge": 0, "net_spin_μB": 1, "structure_in_HSE06": "One Si lies between the sites, with 3 N at 1.74 to 1.76 Å. One S lies on a 3-fold site of N, with 2 Si at 2.05 to 2.06 Å. A 4-fold site of Si is empty, 1.22 Å from the Si and 1.54 Å from the S. Those two atoms are 2.75 Å apart.", "relaxation_is_a_rough_one_from_an_extended_curve_in": "HSE06, HISS and r²SCAN", "relaxation_energy_eV": {"HSE06": 1.9, "DD-r²SCAN": 1.95, "HISS": 2.11, "r²SCAN": 2.01}, "phonon_energy_meV": {"HSE06": 36, "DD-r²SCAN": 37, "HISS": 37, "r²SCAN": 35}, "Huang_Rhys_factor": {"HSE06": 49.0, "DD-r²SCAN": 49.0, "HISS": 53.0, "r²SCAN": 53.0}}], "electron_capture": {"reaction": "S_N(+1) + e⁻ → S_N(0)", "centre": "attractive", "energy_released_eV": {"HSE06": 1.6, "DD-r²SCAN": 2.24, "HISS": 1.84, "r²SCAN": 1.52}, "barrier_rests_on_an_extended_curve_in": "HSE06, DD-r²SCAN, HISS and r²SCAN", "barrier_on_the_curves_eV": {"HSE06": 0.04, "DD-r²SCAN": 0.01, "HISS": 0.02, "r²SCAN": 0.07}, "Marcus's_barrier_eV": {"HSE06": 0.05, "DD-r²SCAN": 0.0, "HISS": 0.04, "r²SCAN": 0.07}, "emitted_light_eV": {"DD-r²SCAN": 0.29}, "absorbed_light_that_frees_the_carrier_eV": {"HSE06": 4.31, "DD-r²SCAN": 5.04, "HISS": 4.71, "r²SCAN": 4.17}, "doubts_on_the_cross_section": "A value over 6.0e-14 cm² passes what s-wave scattering allows at 300 K, so it only shows that the capture is very fast.", "direct_multiphonon_cross_section_at_300_K_cm²": {"HSE06": 3.4e-13, "DD-r²SCAN": 5.7e-13, "HISS": 4e-13, "r²SCAN": 1e-13}, "its_range_among_the_hybrids_in_decades": 0.2, "in_HSE06": {"coupling_eV_per_u½Å": 0.033, "coupling_taken_at": "S_N(0)", "Sommerfeld_factor_at_300_K": 14.0, "coefficient_at_300_K_cm³_per_s": 4.6e-06, "cross_section_cm²": {"150 K": 6.5e-13, "450 K": 2.3e-13}, "its_activation_energy_near_300_K_eV": -0.02}}, "hole_capture": {"reaction": "S_N(0) + h⁺ → S_N(+1)", "centre": "neutral", "energy_released_eV": {"HSE06": 4.17, "DD-r²SCAN": 4.71, "HISS": 4.78, "r²SCAN": 3.46}, "Marcus's_barrier_eV": {"HSE06": 0.37, "DD-r²SCAN": 0.57, "HISS": 0.53, "r²SCAN": 0.14}, "emitted_light_eV": {"HSE06": 1.46, "DD-r²SCAN": 1.91, "HISS": 1.92, "r²SCAN": 0.82}, "its_width_at_0_K_eV": {"HSE06": 0.6, "DD-r²SCAN": 0.62, "HISS": 0.64, "r²SCAN": 0.57}, "absorbed_light_that_frees_the_carrier_eV": {"DD-r²SCAN": 6.66}, "doubts_on_the_cross_section": "In r²SCAN the curves cross close to the minimum at which the coupling was taken, where a coupling that is linear in the move vanishes, so the cross-section may be off tenfold or more, mostly by being too small.", "direct_multiphonon_cross_section_at_300_K_cm²": {"HSE06": 3.9e-21, "DD-r²SCAN": 1.9e-23, "HISS": 3.4e-23, "r²SCAN": 1.2e-18}, "its_range_among_the_hybrids_in_decades": 2.3, "in_HSE06": {"coupling_eV_per_u½Å": 0.0097, "coupling_taken_at": "S_N(0)", "Sommerfeld_factor_at_300_K": 1.0, "coefficient_at_300_K_cm³_per_s": 4.5e-14, "cross_section_cm²": {"150 K": 1.3e-21, "450 K": 1.3e-20}, "its_activation_energy_near_300_K_eV": 0.06}}, "agreement_between_methods": {"the_level_lies": {"in the gap's upper half": "HSE06, DD-r²SCAN, HISS and r²SCAN"}, "the_lower_barrier_on_the_curves_is": {"the electron's": "HSE06, DD-r²SCAN, HISS and r²SCAN"}, "the_electron's_capture_is": {"not inverted": "HSE06, HISS and r²SCAN", "inverted": "DD-r²SCAN"}, "the_hole's_capture_is": {"inverted": "HSE06, DD-r²SCAN, HISS and r²SCAN"}, "range_of_λ_among_the_hybrids_as_percent_of_its_mean": 7}, "atoms_in_HSE06": {"orbital_that_takes_the_carrier": "By Löwdin's projections at x = 0.43 and one k-point, which can make like atoms differ, it has 57% on Si2 (mostly p), 7% on N1 (mostly p), 5% on N2 (mostly p) and 5% on N3 (mostly p), and 3% on the half of the atoms that is furthest from the defect.", "bonds_and_near_distances_that_change_most_Å_from_+1_to_0": ["Si2–S1 2.098 → 2.747", "Si2–N2 1.700 → 1.759", "Si2–N3 1.700 → 1.759", "Si3–S1 2.098 → 2.047", "Si2–N1 1.691 → 1.738", "Si1–S1 2.098 → 2.059"], "columns": "atom | place at x = 0, in Å from the defect's middle | move to x = 1, in Å | moments at x = 0 and 1, in μB | Bader charges likewise", "nearest_atoms": ["S1 | 0.00 0.00 0.00 | -0.14 0.12 0.00 | 0.00 0.00 | -1.59 -1.49", "Si1 | -0.23 -2.09 0.00 | 0.03 0.15 0.00 | 0.00 0.00 | 3.14 3.12", "Si2 | -1.69 1.24 0.00 | -0.73 0.40 0.00 | 0.00 0.52 | 3.14 2.39", "Si3 | 1.92 0.85 0.00 | -0.12 -0.08 0.00 | 0.00 0.00 | 3.14 3.12", "N1 | -2.90 0.05 0.00 | 0.01 -0.08 0.00 | 0.00 0.08 | -2.39 -2.39", "N2 | -1.52 2.05 -1.48 | -0.08 0.03 -0.01 | 0.00 0.06 | -2.38 -2.38", "N3 | -1.52 2.05 1.48 | -0.08 0.03 0.01 | 0.00 0.06 | -2.38 -2.39", "N4 | -2.42 4.20 0.00 | 0.05 0.04 0.00 | 0.00 0.05 | -2.39 -2.38"]}, "curves_in_HSE06": {"columns": "x | Q in u½Å | the cell's energy in eV above its own minimum, of S_N(+1) | of S_N(0). Brackets mark a point that the curve leaves out, as one charge's electrons are changing their state there or before it, and a dash one that wasn't obtained.", "points": ["-0.54 | -2.63 | 2.640 | –", "-0.42 | -2.03 | 1.435 | –", "-0.29 | -1.42 | 0.633 | –", "-0.17 | -0.84 | 0.199 | (1.548)", "0.00 | 0.00 | 0.000 | (1.500)", "0.14 | 0.69 | 0.102 | 1.371", "0.29 | 1.38 | 0.356 | 1.103", "0.43 | 2.08 | 0.700 | 0.807", "0.57 | 2.77 | 1.094 | 0.513", "0.71 | 3.46 | 1.521 | 0.254", "0.86 | 4.15 | 1.986 | 0.070", "1.00 | 4.84 | 2.507 | 0.000", "1.21 | 5.85 | 3.392 | 0.168", "1.39 | 6.72 | 4.308 | 0.607", "1.58 | 7.67 | 5.449 | 1.387", "1.80 | 8.74 | (6.833) | 2.562"]}, "host_crystal": {"primitive_cell_Å": ["0.0000 0.0000 -2.9061", "3.8027 -6.5865 0.0000", "-7.6055 0.0000 0.0000"], "supercell_matrix": [[0, 2, 1], [0, 1, -1], [-4, -1, 0]], "nearest_image_Å": 13.2, "means_over_directions_in_r²SCAN": {"optical_permittivity": 4.02, "static_permittivity": 7.75, "mean_longitudinal_optical_phonon_meV": 130}, "masses_of_one_band_and_valley_in_HSE06": {"electron": {"density_of_states": 0.71, "harmonic_mean": 0.47}, "hole": {"density_of_states": 1.0, "harmonic_mean": 0.96}}}, "notes_on_the_results": {"notes_with_values_in_HSE06_unless_they_name_another_method": ["S_N(0) is never the lowest charge (a negative U), by at least 0.26 eV: +1 and -1 are equal at 3.91 eV from the valence band's edge.", "In HSE06, DD-r²SCAN, HISS and r²SCAN an atom moves by over 0.6 Å, so one straight vibration describes the change only roughly.", "In DD-r²SCAN the carrier changes its orbital on the defect between the minima. The curves keep to one orbital, so barriers beyond that change are less sure."]}, "run_times": ["HSE06 relaxation and search for lower electronic states in our DFT code, 3 runs (168 atoms): 16 to 24 s each on one H200.", "HSE06 in our DFT code: both charges' relaxations, the points of both curves, and the searches for lower electronic states (168 atoms): 140 s on one H200.", "HSE06 relaxation of the perfect supercell, and band edges in the primitive cell, in our DFT code (168 atoms): 27 s on one H200.", "HSE06 electron–phonon couplings with the band edges in our DFT code (168 atoms): 55 s on one H200.", "DD-r²SCAN in our DFT code: both charges' relaxations, the points of both curves, and the searches for lower electronic states (168 atoms): 214 s on one H200.", "DD-r²SCAN relaxation of the perfect supercell, and band edges in the primitive cell, in our DFT code (168 atoms): 17 s on one H200.", "HISS in our DFT code: both charges' relaxations, the points of both curves, and the searches for lower electronic states (168 atoms): 253 s on one H200.", "HISS relaxation of the perfect supercell, and band edges in the primitive cell, in our DFT code (168 atoms): 37 s on one H200.", "r²SCAN in our DFT code: both charges' relaxations, the points of both curves, and the searches for lower electronic states (168 atoms): 463 s on 32 vCPUs (AMD EPYC).", "r²SCAN relaxation of the perfect supercell, and band edges in the primitive cell, in our DFT code (168 atoms): 12 s on 32 vCPUs (AMD EPYC)."]}